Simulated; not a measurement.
{"formula": "CaPdSi", "space_group": "Imm2", "property": "plasma frequency and Fermi velocity", "method": {"name": "r²SCAN", "program": "The DFT code and BoltzTraP2 26.3.1", "known_error": "In our tests on 28 metals, its plasma frequencies missed the measured ones by 13% in the median and were mostly too high, most of all in the magnets Fe and FeSn, at 1.7 and 2.6 times the measured."}, "notes": ["BoltzTraP2 interpolated the bands from 712 irreducible k-points. The sums over the Fermi surface are at 300 K, without spin–orbit coupling. The plasma frequency is Drude's, unscreened. All electrons are taken to have one mean free path λ, which isn't calculated. Correlations that make electrons heavier are left out."], "caution": "The crystal's structure or ground state is in some doubt; see the notes after the results.", "values": {"plasma_frequency_eV": 4.03, "rms_fermi_velocity_1e5_m_per_s": 5.52, "resistivity_times_mean_free_path_1e-16_ohm_m2": 18.6, "lowest_plasma_frequency_eV": 2.72, "highest_plasma_frequency_eV": 5.57, "resistivity_times_mean_free_path_along_best_axis_1e-16_ohm_m2": 10.4, "resistivity_times_mean_free_path_along_worst_axis_1e-16_ohm_m2": 39.0}, "structure": {"cell": {"a": 4.323, "b": 7.164, "c": 7.36}, "sites": [["Ca", "2a", 0, 0, 0], ["Ca", "2b", 0, 0.5, 0.1073], ["Pd", "4d", 0, 0.2054, 0.3932], ["Si", "4d", 0, 0.3239, 0.7207]], "relaxed_in": "r²SCAN", "starting_structure": "a calculated one from the Open Quantum Materials Database"}, "ground_state": {"method": "r²SCAN", "program": "dft", "energy_above_hull_meV_per_atom": 24, "magnetic_order": "none"}, "notes_on_the_results": {"notes": ["The plasma frequency is 5.57 eV along a, 3.21 along c and 2.72 along b, with a root mean square of 4.03. On their own k-mesh, these sums have 0.39 states per eV and atom at the Fermi level.", "The resistivity times λ is 10.4 × 10⁻¹⁶ Ω m² along a, 25.1 along c and 39.0 along b, with a harmonic mean of 18.6.", "The remaining notes are on the crystal's structure and ground state.", "Another structure of this formula, one from the Materials Project in space group P2_1/c, lies 16 meV per atom below the crystal."]}, "run_times": {"this_property": ["r²SCAN single point with band energies (6 atoms, 384 k-points, bands at 120 k-points): 20 s on 4 vCPUs (AMD EPYC).", "r²SCAN single point with band energies, 4 runs (6 atoms, 384 k-points): from 9 s (bands at 320 k-points) to 14 s (bands at 712 k-points) on 16 vCPUs (AMD EPYC), summing to 47 s.", "BoltzTraP2, band interpolation and Boltzmann transport, 3 runs (6 atoms, 4 bands): from 5 s (120 irreducible k-points) to 5 s (712 irreducible k-points) on 4 vCPUs (AMD EPYC), summing to 15 s.", "Together these used 15 vCPU-minutes."]}}